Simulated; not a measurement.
{"formula": "SnGeO3", "space_group": "P2_1/c", "property": "phonon spectrum", "method": {"name": "harmonic phonons by finite displacements in r²SCAN+rVV10", "program": "Our DFT code for the forces and phonopy 4.13 for the interpolation, with our own scripts for the force constants and sums", "known_error": "In our tests of r²SCAN, 11 of 136 crystals with a measured structure had an imaginary mode, and in 7 crystals whose lowest mode was at 20i to 73i cm⁻¹, VASP's lay within 9 cm⁻¹ of it."}, "notes": ["The force constants are from frozen waves at 8 distinct wavevectors, on a superlattice that is at least 11 Å across.", "The LO–TO splitting is from Born charges and ε∞ found by perturbation theory in our DFT code with r²SCAN.", "The zone's boundary is listed only where a wave doubles the cell.", "The dispersion's lines are in the reciprocal axes of the conventional cell, and run from Γ up to the wave that doubles the primitive cell. A point with * is interpolated, which is least sure for the lowest branches, and can make a real mode imaginary. At ζ = 0 the longitudinal modes have their shift for that direction.", "A negative frequency is an imaginary one.", "Wavevectors q are in the reciprocal axes of the conventional cell.", "The values leave out spin–orbit coupling.", "The remaining notes are on the crystal's structure and ground state.", "The gap in r²SCAN+rVV10 is typically 20 to 30% too narrow, by our tests."], "caution": "Some of these results are doubtful; see the notes after them.", "structure": {"cell": {"a": 6.874, "b": 9.084, "c": 5.8, "beta": 104.42}, "sites": [["Sn", "4e", 0.1307, 0.0793, 0.2857], ["Ge", "4e", 0.2852, 0.7367, 0.5172], ["O", "4e", 0.1024, 0.6236, 0.9642], ["O", "4e", 0.1573, 0.5687, 0.4745], ["O", "4e", 0.435, 0.7427, 0.8121]], "relaxed_in": "r²SCAN+rVV10", "starting_structure": "a calculated one from the Alexandria database"}, "values": {"has_imaginary_modes": true, "most_imaginary_frequency_cm-1": -15, "most_imaginary_at": "q = (1/2, 0, 0)", "highest_frequency_cm-1": 824, "optical_frequencies_at_gamma_cm-1": [43, 51, 57, 64, 79, 91, 103, 112, 112, 127, 128, 130, 144, 145, 154, 163, 182, 183, 194, 195, 202, 205, 210, 232, 239, 241, 248, 273, 295, 328, 337, 341, 345, 371, 377, 381, 406, 415, 434, 482, 495, 620, 622, 622, 623, 687, 694, 711, 720, 732, 734, 735, 771, 785, 796, 813, 816], "frequencies_at_zone_boundary_cm-1": {"q = (1/2, 0, 0)": [-15, 22, 35, 38, 52, 57, 61, 80, 95, 102, 108, 114, 123, 129, 131, 136, 142, 153, 162, 182, 190, 193, 198, 204, 206, 206, 233, 238, 239, 248, 270, 290, 331, 335, 346, 347, 365, 370, 392, 405, 414, 434, 487, 509, 622, 623, 631, 641, 688, 694, 711, 722, 730, 734, 734, 775, 782, 814, 815, 821], "q = (0, 1/2, 0)": [9, 9, 34, 34, 52, 52, 69, 69, 96, 96, 111, 111, 123, 123, 144, 144, 155, 155, 182, 182, 195, 195, 199, 199, 204, 204, 230, 230, 250, 250, 283, 283, 339, 339, 341, 341, 377, 377, 404, 404, 419, 419, 494, 494, 621, 621, 623, 623, 700, 700, 728, 728, 734, 734, 775, 775, 792, 792, 814, 814], "q = (1/2, 1/2, 0)": [23, 23, 38, 38, 53, 53, 66, 66, 94, 94, 111, 111, 121, 121, 140, 140, 154, 154, 187, 187, 192, 192, 193, 193, 205, 205, 228, 228, 249, 249, 279, 279, 338, 338, 342, 342, 371, 371, 403, 403, 421, 421, 497, 497, 623, 623, 630, 630, 700, 700, 726, 726, 734, 734, 737, 737, 811, 811, 815, 815], "q = (1/2, 0, 1/2)": [42, 42, 56, 56, 66, 66, 91, 91, 107, 107, 117, 117, 129, 129, 139, 139, 172, 172, 175, 175, 190, 190, 200, 200, 229, 229, 241, 241, 273, 273, 280, 280, 343, 343, 350, 350, 385, 385, 405, 405, 442, 442, 456, 456, 609, 609, 614, 614, 691, 691, 717, 717, 739, 739, 765, 765, 815, 815, 817, 817], "q = (0, 0, 1/2)": [43, 43, 57, 57, 67, 67, 89, 89, 106, 106, 119, 119, 131, 131, 140, 140, 174, 174, 175, 175, 189, 189, 200, 200, 230, 230, 240, 240, 273, 273, 281, 281, 335, 335, 353, 353, 387, 387, 408, 408, 437, 437, 476, 476, 608, 608, 610, 610, 691, 691, 716, 716, 740, 740, 765, 765, 813, 813, 823, 823], "q = (0, 1/2, 1/2)": [51, 51, 56, 56, 74, 74, 79, 79, 106, 106, 117, 117, 136, 136, 138, 138, 170, 170, 179, 179, 187, 187, 197, 197, 230, 230, 241, 241, 270, 270, 285, 285, 333, 333, 356, 356, 390, 390, 406, 406, 438, 438, 470, 470, 609, 609, 609, 609, 700, 700, 710, 710, 741, 741, 765, 765, 816, 816, 820, 820], "q = (1/2, 1/2, 1/2)": [54, 54, 57, 57, 70, 70, 79, 79, 105, 105, 116, 116, 136, 136, 137, 137, 171, 171, 176, 176, 187, 187, 198, 198, 228, 228, 241, 241, 271, 271, 284, 284, 343, 343, 350, 350, 390, 390, 402, 402, 441, 441, 454, 454, 611, 611, 611, 611, 700, 700, 710, 710, 740, 740, 765, 765, 816, 816, 816, 816]}, "dispersion_cm-1": {"(ζ, 0, 0)": {"ζ = 0": [0, 0, 0, 43, 51, 57, 65, 79, 91, 103, 112, 112, 127, 128, 130, 144, 145, 154, 163, 182, 183, 194, 201, 202, 205, 210, 232, 239, 241, 248, 273, 295, 330, 337, 345, 346, 371, 377, 381, 406, 415, 434, 482, 519, 622, 623, 623, 642, 687, 694, 711, 720, 732, 734, 735, 785, 796, 801, 813, 816], "ζ = 1/4*": [-10, 15, 24, 40, 52, 57, 63, 79, 93, 102, 110, 113, 125, 130, 130, 140, 143, 155, 162, 182, 187, 193, 200, 203, 205, 208, 233, 238, 240, 248, 271, 293, 330, 336, 345, 346, 368, 370, 389, 405, 414, 434, 484, 514, 622, 623, 627, 642, 688, 694, 711, 721, 731, 734, 734, 782, 783, 813, 814, 815], "ζ = 1/2": [-15, 22, 35, 38, 52, 57, 61, 80, 95, 102, 108, 114, 123, 129, 131, 136, 142, 153, 162, 182, 190, 193, 198, 204, 206, 206, 233, 238, 239, 248, 270, 290, 331, 335, 346, 347, 365, 370, 392, 405, 414, 434, 487, 509, 622, 623, 631, 641, 688, 694, 711, 722, 730, 734, 734, 775, 782, 814, 815, 821]}, "(0, ζ, 0)": {"ζ = 0": [0, 0, 0, 43, 51, 59, 64, 79, 91, 103, 112, 112, 127, 128, 138, 144, 145, 154, 182, 183, 186, 195, 198, 202, 205, 210, 232, 239, 241, 248, 273, 296, 328, 337, 341, 359, 371, 377, 389, 406, 415, 434, 493, 495, 620, 622, 623, 623, 694, 709, 720, 732, 734, 735, 771, 781, 785, 796, 813, 816], "ζ = 1/4*": [-5, 14, 18, 41, 46, 62, 63, 76, 93, 102, 105, 115, 125, 125, 142, 144, 149, 156, 180, 187, 190, 192, 199, 203, 204, 206, 228, 236, 245, 250, 275, 292, 331, 339, 341, 351, 376, 377, 394, 410, 412, 429, 493, 495, 621, 622, 623, 623, 696, 706, 723, 731, 734, 735, 772, 779, 787, 795, 814, 815], "ζ = 1/2": [9, 9, 34, 34, 52, 52, 69, 69, 96, 96, 111, 111, 123, 123, 144, 144, 155, 155, 182, 182, 195, 195, 199, 199, 204, 204, 230, 230, 250, 250, 283, 283, 339, 339, 341, 341, 377, 377, 404, 404, 419, 419, 494, 494, 621, 621, 623, 623, 700, 700, 728, 728, 734, 734, 775, 775, 792, 792, 814, 814]}, "(0, 0, ζ)": {"ζ = 0": [0, 0, 0, 43, 51, 57, 76, 79, 91, 103, 112, 114, 127, 128, 130, 144, 145, 154, 163, 182, 183, 194, 195, 202, 206, 210, 239, 241, 248, 254, 273, 295, 337, 339, 345, 371, 377, 381, 406, 415, 434, 434, 482, 505, 621, 622, 623, 623, 687, 694, 711, 720, 732, 735, 769, 785, 796, 798, 813, 816], "ζ = 1/4*": [26, 27, 48, 52, 65, 77, 78, 90, 104, 109, 110, 124, 127, 128, 137, 143, 145, 166, 173, 174, 180, 186, 198, 212, 214, 221, 235, 239, 257, 267, 276, 290, 327, 348, 349, 360, 373, 402, 406, 412, 421, 440, 480, 492, 615, 615, 615, 617, 688, 693, 711, 727, 730, 736, 773, 777, 790, 814, 816, 822], "ζ = 1/2": [43, 43, 57, 57, 67, 67, 89, 89, 106, 106, 119, 119, 131, 131, 140, 140, 174, 174, 175, 175, 189, 189, 200, 200, 230, 230, 240, 240, 273, 273, 281, 281, 335, 335, 353, 353, 387, 387, 408, 408, 437, 437, 476, 476, 608, 608, 610, 610, 691, 691, 716, 716, 740, 740, 765, 765, 813, 813, 823, 823]}}, "density_of_states": {"bin_width_cm-1": 50, "percent_of_modes": [5, 9, 13, 11, 9, 6, 4, 6, 6, 3, 0, 0, 7, 3, 8, 4, 6], "percent_imaginary": 0.1}, "mean_frequency_cm-1": null, "zero_point_energy_meV_per_atom": null, "vibrational_entropy_J_per_K_mol_atoms": null, "isochoric_heat_capacity_J_per_K_mol_atoms": null}, "ground_state": {"method": "r²SCAN+rVV10", "program": "our DFT code", "energy_above_hull_meV_per_atom": 128, "magnetic_order": "none"}, "notes_on_the_results": {"notes": ["There are imaginary modes at 1 of the 8 wavevectors that were calculated. The lowest calculated mode is 15i cm⁻¹ at q = (1/2, 0, 0). It has 42% of its kinetic energy on Sn, 35% on Ge and 23% on O, and moves the atoms mostly along b. O moves furthest. So the crystal would probably distort at 0 K, unless zero-point motion prevents it. Heat can make such a structure stable, which harmonic phonons can't show.", "The optical frequencies at Γ are without the shift of the longitudinal modes, which takes none above the highest.", "The sums over the modes don't count as values, since they need every mode to be real. With every imaginary mode taken as a real one of the same size, the sums over the zone give a mean frequency of 353 cm⁻¹, a zero-point energy of 65.6 meV per atom, and at 298 K an entropy of 23.5 and a heat capacity of 19.0 J/(K·mol of atoms). The lowest gap in the spectrum runs from 296 to 325 cm⁻¹.", "The remaining notes are on the crystal's structure and ground state.", "Another structure of this formula, one from OQMD in space group R-3, lies 106 meV per atom below the crystal."]}, "run_times": {"this_property": ["Our DFT code, r²SCAN+rVV10 single point, 139 runs: from 13 s (20 atoms, 96 k-points) to 49 s (40 atoms, 48 k-points) on 16 vCPUs (AMD EPYC), summing to 73 min.", "Our DFT code, r²SCAN DFPT permittivity and Born charges with their ground state (20 atoms, 40 k-points, further k-points of its own for the field's response): 44 s on 16 vCPUs (AMD EPYC).", "phonopy, phonon spectrum and thermal properties from given force constants (20 atoms): 12 s on 4 vCPUs (Intel Xeon).", "phonopy, phonon density of states from given force constants (20 atoms): 3 s on 4 vCPUs (Intel Xeon).", "phonopy, phonon dispersion from given force constants (20 atoms): 2 s on 4 vCPUs (Intel Xeon).", "Together these used 20 vCPU-hours."]}}